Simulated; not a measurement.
{"formula": "CsSnH", "space_group": "P2_1/m", "property": "spin–orbit splittings at the band edges", "method": {"name": "r²SCAN with spin–orbit coupling", "program": "dft", "known_error": "In our tests on 11 semiconductors with no atom heavier than tellurium, r²SCAN's split-off energies were typically 5% under the measured ones (in Carrier and Wei, arXiv:cond-mat/0403409), while its gaps are usually too narrow, and its spin splittings have had only one test against measurement (Sakano et al., arXiv:1205.3005)."}, "notes": ["The bands, and so the gap, were made self-consistent with spin–orbit coupling, with no atom moved.", "The crystal has an inversion, which with time reversal keeps every level twofold, so no band's spins are split.", "Coordinates of k are in the reciprocal axes of the conventional cell."], "caution": "The crystal's structure or ground state is in some doubt; see the notes after the results.", "values": {"r²SCAN_gap_without_the_coupling_eV": 0.8, "r²SCAN_gap_with_the_coupling_eV": 0.78, "valence_top_at": "near k = (0.5, 0, −0.04)", "conduction_bottom_at": "zone-boundary point k = (0, 0, 0.5)", "valence_spin_splitting_meV": 0, "valence_spin_splitting_coefficient_α_eV_Å": 0, "conduction_spin_splitting_meV": 0, "conduction_spin_splitting_coefficient_α_eV_Å": 0}, "structure": {"cell": {"a": 5.77, "b": 4.695, "c": 7.81, "beta": 110.78}, "sites": [["Cs", "2e", 0.1602, 0.25, 0.2959], ["Sn", "2e", 0.421, 0.25, 0.8743], ["H", "2e", 0.1212, 0.25, 0.8979]], "relaxed_in": "r²SCAN+rVV10", "starting_structure": "a guess, made by putting other elements into another crystal's structure, and relaxing or resizing it with learned potentials"}, "ground_state": {"method": "r²SCAN+rVV10", "program": "dft", "energy_above_hull_meV_per_atom": 0, "magnetic_order": "none"}, "notes_on_the_results": {"notes": ["Without the coupling, neither edge is a threefold level that lies clear of the other bands, so no split-off energy is given.", "The remaining notes are on the crystal's structure and ground state.", "At its size, the gap in r²SCAN+rVV10 is typically 20 to 40% too narrow, by our tests, and can be under half the real one."]}, "run_times": {"this_property": ["r²SCAN single point, 2 runs (6 atoms): 5 s (48 k-points) and 9 s (210 k-points) on 4 vCPUs (AMD EPYC).", "r²SCAN single point with band energies (6 atoms, 120 k-points, bands at 200 k-points): 4 s on 16 vCPUs (AMD EPYC).", "r²SCAN single point with band energies, 2 runs (6 atoms, 120 k-points): 7 s (bands at 30 k-points) and 9 s (bands at 31 k-points) on 4 vCPUs (AMD EPYC).", "r²SCAN+SOC single point with band energies (6 atoms, 72 k-points, with a search for the band edges over many further k-points): 5 s on 16 vCPUs (AMD EPYC).", "Together these used 4.4 vCPU-minutes."]}}